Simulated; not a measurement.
{"formula": "Cu4NiSi2S7", "space_group": "P1", "property": "Bader charges", "method": {"name": "r²SCAN, with Bader's analysis of the density", "program": "our DFT code", "known_error": "In our tests on over 100 crystals, our DFT code's and VASP's mean charges of an element differed by 0.01 e in the median, and by about 0.3 e at most, in perchlorates, where our DFT code's match a calculation with all the electrons."}, "notes": ["Sites are numbered by element in the order of the structure's list, and are given only where an element's atoms differ by 0.05 e or more.", "A Bader charge is not an oxidation state: in a salt it's usually smaller, and in an alloy it also counts how the atoms share the space.", "Our own script averages the atoms' charges, and gives any maximum of the density on a bond between two like atoms of a non-metal or metalloid to those atoms.", "The remaining notes are on the crystal's structure and ground state.", "r²SCAN can choose the wrong magnetic order, or give one to a crystal that really has none."], "caution": "The crystal's structure or ground state is in some doubt; see the notes after the results.", "values": {"mean_charges_e": {"Cu": 0.55, "Ni": 0.76, "Si": 2.6, "S": -1.17}, "charges_of_unlike_sites_e": {"S1": -1.15, "S2": -1.17, "S3": -1.13, "S4": -1.29, "S5": -1.15, "S6": -1.17, "S7": -1.12}, "mean_basin_volumes_Å3": {"Cu": 13.3, "Ni": 12.9, "Si": 6.2, "S": 23.5}}, "structure": {"cell": {"a": 5.259, "b": 6.297, "c": 8.149, "alpha": 97.34, "beta": 91.12, "gamma": 114.22}, "sites": [["Cu", "1a", 0, 0, 0], ["Cu", "1a", 0.13, 0.2935, 0.4271], ["Cu", "1a", 0.4179, 0.8525, 0.2955], ["Cu", "1a", 0.5774, 0.1567, 0.7214], ["Ni", "1a", 0.3073, 0.6054, 0.8704], ["Si", "1a", 0.7184, 0.4239, 0.1436], ["Si", "1a", 0.8825, 0.7225, 0.5755], ["S", "1a", 0.0859, 0.7016, 0.0808], ["S", "1a", 0.2361, 0.0014, 0.507], ["S", "1a", 0.4003, 0.3008, 0.9424], ["S", "1a", 0.5589, 0.5693, 0.3618], ["S", "1a", 0.6937, 0.8561, 0.7685], ["S", "1a", 0.8019, 0.1437, 0.2093], ["S", "1a", 0.9748, 0.4462, 0.6494]], "relaxed_in": "r²SCAN", "starting_structure": "a measured one from the Crystallography Open Database"}, "ground_state": {"method": "r²SCAN", "program": "our DFT code", "energy_above_hull_meV_per_atom": 4, "magnetic_order": "antiferromagnetic"}, "notes_on_the_results": {"notes": ["The remaining notes are on the crystal's structure and ground state.", "The crystal's relaxation began in space group C2 with 14 atoms in the primitive cell, and didn't keep that symmetry.", "Calculated moments can open a gap as narrow as this crystal's in one that is really a metal, as r²SCAN's do in TaSe₂, though a real gap may also be wider."]}, "run_times": {"this_property": ["Our DFT code, r²SCAN single point with Bader charges (28 atoms, 200 k-points, spin-polarised): 3.4 min on 16 vCPUs (AMD EPYC)."]}}